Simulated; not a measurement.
{"formula": "ZrS2IBr", "space_group": "P-1", "property": "refractive index and optical absorption", "method": {"name": "r²SCAN+rVV10 by independent particles, moved to HSE06's gap, without excitons, local fields, phonons or spin–orbit coupling", "program": "dft", "known_error": "In our tests on 54 crystals with direct gaps over 1.2 eV, it missed the refractive index measured below the gap by 3% on average, while Abbe numbers were about a quarter too high, and absorption near the edge was often only half the measured."}, "notes": ["Local fields would lower the index and the absorption most for light polarised perpendicular to its layers. In our tests on four layered semiconductors, that index less the one within the layers was 0.2 to 0.6 too high, so a large birefringence may be half the real one, and a small one many times too small or of the wrong sign. If p, d or f levels of I form a band edge, spin–orbit coupling mixes them, which can brighten a weak or forbidden transition, though not one that parity forbids, and can shrink the spread between polarisations.", "The onsets share the error of HSE06's gap. In our tests on 150 semiconductors to which it gave 1 to 4 eV, HSE06 missed the measured gap by 0.3 eV on average, and was up to about 1 eV too narrow in ionic ones.", "Coordinates of k are in the reciprocal axes of the conventional cell.", "The remaining notes are on the crystal's structure and ground state.", "The gap in r²SCAN+rVV10 is typically 20 to 30% too narrow, by our tests."], "structure": {"cell": {"a": 6.954, "b": 7.011, "c": 7.331, "alpha": 71.03, "beta": 66.93, "gamma": 61.67}, "sites": [["Zr", "2i", 0.2235, 0.1302, 0.5004], ["S", "2i", 0.407, 0.9635, 0.7996], ["S", "2i", 0.4621, 0.237, 0.616], ["I", "2i", 0.1821, 0.5767, 0.2357], ["Br", "2i", 0.0131, 0.8376, 0.7349]], "relaxed_in": "r²SCAN+rVV10", "starting_structure": "a calculated one from the Open Quantum Materials Database"}, "values": {"refractive_index_at_long_wavelengths": 2.37, "electronic_permittivity": 5.6, "refractive_index_at_589_nm": 2.57, "refractive_index_at_589_nm_by_polarisation": {"at 16° from c": 2.5, "at 29° from b": 2.53, "at 57° from a": 2.67}, "birefringence_at_long_wavelengths": 0.13, "birefringence_at_589_nm": 0.174, "abbe_number": null, "onset_of_direct_absorption_at_1_per_μm_eV": 2.3, "onset_above_band_gap_eV": 0.11, "onset_of_direct_absorption_at_10_per_μm_eV": 3.18, "direct_absorption_at_589_nm_per_μm": 0, "efficiency_of_an_ideal_solar_cell_0.5_μm_thick_by_direct_absorption_percent": 15.3}, "ground_state": {"method": "r²SCAN+rVV10", "program": "dft", "energy_above_hull_meV_per_atom": 8, "magnetic_order": "none"}, "notes_on_the_results": {"notes": ["Every transition is moved up by 0.63 eV, which makes the least direct gap 2.27 eV, as in HSE06. The band gap in HSE06 is 2.18 eV, and without phonons nothing is absorbed between the two.", "The transition across r²SCAN+rVV10's least direct gap, at a point near k = (0.25, 0.39, −0.22), is weak: its Kane energy 2|p|²/m is 0.10 eV, as a mean over polarisations. The first transition at that point whose mean Kane energy is 1 eV or more lies 2.57 eV higher.", "Some polarisation reaches 1 per μm at 2.27 eV, and at 2.48 eV all of them do, a spread of 0.21 eV. The first polarisation lies at 17° from c and the last at 25° from a, 83° apart.", "Up to 9 eV, the mean ε₂, smoothed by 0.1 eV, has peaks of 1.6 at 3.0 eV and 9.7 at 5.4 eV.", "The mean index rises by 0.2035 from 656 to 486 nm, for an Abbe number of 7.7, which doesn't count, since the crystal absorbs at or near those wavelengths.", "Sunlight (AM1.5G) offers 10.9 mA/cm² above the band gap of 2.18 eV, of which a film 500 nm thick on a mirror, with no reflection at its front, absorbs 8.8 by direct transitions. With only the radiative loss of a perfect absorber with that gap, a film's efficiency would be 15.3%."]}, "run_times": {"this_property": ["HSE06 single point with band energies (10 atoms, 48 k-points, bands at 7 k-points): 24 s on 16 vCPUs (AMD EPYC).", "r²SCAN+rVV10 single point with independent-particle optics (10 atoms, 4×4×4 k-mesh, 109 bands, k·p interpolation between the k-points): 50 s on 4 vCPUs (AMD EPYC).", "r²SCAN+rVV10 single point with independent-particle optics (10 atoms, 4×4×4 k-mesh, 1 k-point for the optics, 29 empty bands): 29 s on 4 vCPUs (AMD EPYC).", "Together these used 12 vCPU-minutes."]}}